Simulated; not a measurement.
{"formula": "Ti2NbFe", "space_group": "P4/mmm", "property": "Bader charges", "method": {"name": "r²SCAN, with Bader's analysis of the density", "program": "our DFT code", "known_error": "In our tests on over 100 crystals, our DFT code's and VASP's mean charges of an element differed by 0.01 e in the median, and by about 0.3 e at most, in perchlorates, where our DFT code's match a calculation with all the electrons."}, "notes": ["A Bader charge is not an oxidation state: in a salt it's usually smaller, and in an alloy it also counts how the atoms share the space.", "Our own script averages the atoms' charges, and gives any maximum of the density on a bond between two like atoms of a non-metal or metalloid to those atoms.", "Electrons between the atoms, as in an electride, count as an atom's unless the density has a maximum there.", "The remaining notes are on the crystal's structure and ground state.", "r²SCAN puts the magnetic metals Cr, Fe and Co too low in energy beside many of their compounds, so one that has been made can seem unstable, most of all where that element is among its competing phases.", "r²SCAN can give a metal moments that are too large, or that the real one lacks, and can choose the wrong order."], "structure": {"cell": {"a": 2.996, "c": 6.853}, "sites": [["Ti", "2g", 0, 0, 0.2894], ["Nb", "1c", 0.5, 0.5, 0], ["Fe", "1d", 0.5, 0.5, 0.5]], "relaxed_in": "r²SCAN", "starting_structure": "a calculated one from the Alexandria database"}, "values": {"mean_charges_e": {"Ti": 1.06, "Nb": -0.65, "Fe": -1.47}, "mean_basin_volumes_Å3": {"Ti": 11.1, "Nb": 21.8, "Fe": 17.6}}, "ground_state": {"method": "r²SCAN", "program": "our DFT code", "energy_above_hull_meV_per_atom": 48, "magnetic_order": "ferrimagnetic"}, "run_times": {"this_property": ["Our DFT code, r²SCAN single point with Bader charges (4 atoms, 3,456 k-points, spin-polarised): 81 s on 4 vCPUs (AMD EPYC)."]}}